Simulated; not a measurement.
{"formula": "FeCO3", "space_group": "R-3c", "property": "the elastic constants, and the bulk, shear and Young's moduli, in a hybrid", "method": {"name": "small strains in a hybrid, starting from the crystal as relaxed in B3LYP", "program": "dft", "run_in": "B3LYP", "as_run": ["The DFT code strained the relaxed crystal in B3LYP. Its stresses aren't corrected for its coarse k-mesh, since we make no such correction for a magnetic insulator."], "by_quantity": ["bulk modulus: B3LYP, Hill's mean"], "in_general": "The crystal is strained slightly along each independent direction, in the hybrid that relaxed it and its own magnetic order. Each cell's atoms are relaxed on a coarse k-mesh, and r²SCAN's change of stress on a fine one corrects for that, except in a magnetic or correlated insulator, or where a strain nearly closes r²SCAN's gap. The moduli are Hill's means at 0 K. The DFT code relaxes the crystal and each strained cell's atoms, and gives the stresses. Our own scripts combine them and fit the constants."}, "notes": ["The DFT code strained the relaxed crystal in B3LYP. Its stresses aren't corrected for its coarse k-mesh, since we make no such correction for a magnetic insulator."], "values": {"bulk_modulus_in_GPa": 111, "shear_modulus_in_GPa": 39, "Young's_modulus_in_GPa": 106}, "structure": {"cell": {"a": 4.725, "c": 15.621}, "sites": [["Fe", "6b", 0, 0, 0], ["C", "6a", 0, 0, 0.25], ["O", "18e", 0.2717, 0, 0.25]], "relaxed_in": "B3LYP", "starting_structure": "a measured one from the Crystallography Open Database"}, "notes_on_the_results": {"notes": ["Elastic constants in GPa (atoms relaxed under strains of about 1%, x along a and y in the plane of a and b, averaged over magnetic domains): C₁₁ = 199, C₁₂ = 113, C₁₃ = 69.4, C₃₃ = 136, C₄₄ = 32.4, C₁₄ = 4.0.", "A polycrystal, by Hill's mean: bulk modulus 111 GPa, shear modulus 39.3 GPa, Young's modulus 106 GPa, Poisson's ratio 0.34."]}, "run_times": {"this_calculation": ["B3LYP relaxation in a fixed cell for the elastic constants, with its SCF unconverged, 2 runs (20 atoms, 24 k-points, spin-polarised): 42 to 49 s each on 16 vCPUs (AMD EPYC).", "B3LYP relaxation in a fixed cell for the elastic constants, 9 runs (20 atoms, 24 k-points, spin-polarised): from 17 min (7 steps) to 39 min (10 steps) on 16 vCPUs, summing to 3.9 h.", "Together these used 63 vCPU-hours."]}}